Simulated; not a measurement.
{"formula": "AgMg2InSe4", "space_group": "Cm", "property": "electric field gradients and quadrupole couplings", "method": {"name": "r²SCAN+rVV10", "program": "dft", "known_error": "In our tests on 74 crystals, 83 quadrupole couplings of various elements lay typically 10% from the measured ones, and within 25% four times in five, though small ones can be far off."}, "notes": ["The gradients are for atoms at rest. Vzz is the tensor's principal value of largest size. A coupling is the size of eQVzz/h, for the isotope's tabulated quadrupole moment Q (Stone, IAEA, INDC(NDS)-0833, 2021). A site's number counts its element's sites in the structure's order.", "Spin–orbit coupling is left out, which can move the gradients at and beside In. In our tests it moved some heavy elements' by next to nothing, and Bi's in Bi₂Se₃ by over half.", "The remaining notes are on the crystal's structure and ground state.", "r²SCAN+rVV10 puts Cu's and Ag's filled d levels too high, so such a compound's gap is typically 0.6 to 1.1 eV too narrow, and can close."], "values": {"sites": {"Ag": {"Vzz_1e21_V_per_m2": 7.3, "asymmetry": 0.61}, "Mg1": {"Vzz_1e21_V_per_m2": -0.61, "asymmetry": 0.6, "isotope": "25Mg", "quadrupole_coupling_size_MHz": 2.92, "highest_NQR_line_MHz": 0.825}, "Mg2": {"Vzz_1e21_V_per_m2": -0.92, "asymmetry": 0.31, "isotope": "25Mg", "quadrupole_coupling_size_MHz": 4.4, "highest_NQR_line_MHz": 1.3}, "In": {"Vzz_1e21_V_per_m2": -7.76, "asymmetry": 0.47, "Vzz_axis": "towards a neighbouring Se", "isotope": "115In", "quadrupole_coupling_size_MHz": 145, "highest_NQR_line_MHz": 23.7}, "Se1": {"Vzz_1e21_V_per_m2": 2.0, "asymmetry": 0.63}, "Se2": {"Vzz_1e21_V_per_m2": 20.3, "asymmetry": 0.07}, "Se3": {"Vzz_1e21_V_per_m2": 14.3, "asymmetry": 0.01}, "Se4": {"Vzz_1e21_V_per_m2": -18.8, "asymmetry": 0.61}}}, "structure": {"cell": {"a": 15.444, "b": 4.238, "c": 7.34, "beta": 117.11}, "sites": [["Ag", "2a", 0, 0, 0], ["Mg", "2a", 0.2277, 0, 0.5757], ["Mg", "2a", 0.7388, 0, 0.0929], ["In", "2a", 0.4761, 0, 0.52], ["Se", "2a", 0.1876, 0, 0.2022], ["Se", "2a", 0.413, 0, 0.7843], ["Se", "2a", 0.6687, 0, 0.6945], ["Se", "2a", 0.9296, 0, 0.2799]], "relaxed_in": "r²SCAN+rVV10", "starting_structure": "a calculated one, made by putting other elements into a structure from the Materials Project or the Crystallography Open Database and relaxing it with the learned potential PET-OMat"}, "ground_state": {"method": "r²SCAN+rVV10", "program": "dft", "energy_above_hull_meV_per_atom": 36, "magnetic_order": "none"}, "notes_on_the_results": {"notes": ["By Löwdin's projections, In's p orbital along the axis of Vzz holds 0.54 electrons, and the two across it 0.52 each on average. These counts move charge from anions to cations, so they compare only between sites with like neighbours, and to about 0.03 electron. In our tests an imbalance of under 0.2 electron followed the gradient poorly."]}, "run_times": {"this_property": ["r²SCAN+rVV10 single point with electric field gradients (8 atoms, 200 k-points): 55 s on 4 vCPUs (Intel Xeon).", "r²SCAN+rVV10 single point (8 atoms, 200 k-points): 75 s on 4 vCPUs (Intel Xeon).", "Together these used 8.7 vCPU-minutes."]}}